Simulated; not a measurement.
{"material": "Fm-3m Rh₂P(111) on Pm-3m TmIn₃(111)", "family": "joints between two conductors", "design": {"substrate": "TmIn3", "film": "Rh2P", "fit": 1}, "method": "One abrupt interface between two stoichiometric slabs in vacuum, at 0 K, with the film strained to the substrate. Indices are on the axes of each space group's standard setting. Each crystal was relaxed beforehand in r²SCAN+rVV10 in VASP. The learned potential PET-MAD ranked its faces and endings, and with D3 chose the arrangement, and but for magnetic metals and some other magnets set the film's thinning and inner displacements and each slab's far face, which DFT holds as they are. r²SCAN+rVV10 in our DFT code (PAW, 480 eV, dipole correction) relaxed up to 6 Å on each side of the interface, and the same atoms of each slab alone, for up to three pairs of endings. The values are those of the pair with the highest work of separation less the cost of its two cuts, which is the potential's less what the bare slabs gain in DFT.", "check_against_measurements": {"summary": "The works were compared with published values for 30 pairs. The 6 pairs of solid elements, whose values rest on estimated surface energies, were 0.27 J/m² off (root mean square), but the 24 of a metal on a carbide, nitride or boride, mostly measured as liquid drops and then raised by 28% (the median by which the solid metals' calculated surface energies exceed their liquids' measured surface tensions), were 1.3 J/m² too high on average, and their differences hardly beat predicting none (1.15 against 1.26 J/m²). The work functions of 41 faces, nearly all of elements, were 0.31 eV off, and 0.11 eV too low on average. Works between other compounds, and the distance, are unchecked. About a fifth of the library was added after this comparison: most of its magnets, ordered alloys and semimetals, every crystal of over 24 atoms, and those with Pr, Nd or a noble gas.", "properties": {"work of separation": {"bar": "missed, with an error in a change of 1.18 J/m², against a bar of 0.45 and 1.44 for predicting no change", "least_change_taken_as_resolved": "1.45 J/m²"}, "contact potential": {"bar": "missed, with an error in a change of 0.41 eV, against a bar of 0.30 and 0.82 for predicting no change", "least_change_taken_as_resolved": "0.45 eV"}}}, "known_limit": "Where our DFT code holds a lanthanide's 4f shell in the core, it uses pslibrary's PAW files with an added f projector. That projector was set by agreement with VASP, so a repeat in VASP isn't wholly independent.", "warnings": ["The 4f electrons of Tm are held in the core, as for a trivalent atom, by pslibrary's PAW files with an added f projector that was set by agreement with VASP.", "Nothing tests how far the two crystals would react in time, or whether this interface could be grown. Other faces, endings or oxygen contents can give very different values."], "substrate": {"formula": "TmIn3", "space_group": "Pm-3m", "lattice_lengths_A": [4.554, 4.554, 4.554], "face": "(111)", "cells_in_the_ending": 1, "outer_planes_before_relaxing": "TmIn₃, TmIn₃ at 2.6 Å", "on_the_relaxed_bare_face": "each element's outermost atom lies at a depth of 0.0 Å for In and 0.3 Å for Tm", "bare_work_function_eV": 4.13}, "film": {"formula": "Rh2P", "space_group": "Fm-3m", "lattice_lengths_A": [5.498, 5.498, 5.498], "face": "(111)", "cells_in_the_ending": 1, "outer_planes_before_relaxing": "Rh, P at 0.8 Å, Rh at 1.6 Å", "on_the_relaxed_bare_face": "each element's outermost atom lies at a depth of 0.0 Å for Rh and 0.8 Å for P", "note": "The lattice lengths are the unstrained crystal's, and the bare levels the strained film's.", "bare_work_function_eV": 4.65}, "fit": "3 cells of Rh₂P(111) on 1 of TmIn₃(111), with [11-2] along [10-1], in 35.9 Å² and 56 atoms; the film is strained by −4.3% and −4.3% in the plane and +6.5% along its normal", "values": {"work_of_separation_J_per_m2": 2.41, "shortest_distance_across_A": 2.63, "contact_potential_eV": 0.52}, "standard_errors": {}, "definitions": {"work_of_separation_J_per_m2": "The energy to part the interface into two relaxed slabs, with the film still strained.", "shortest_distance_across_A": "The shortest distance between an atom of the substrate and one of the film.", "contact_potential_eV": "The film's work function less the substrate's, on the bare faces that join."}, "search": ["the learned potential PET-MAD, with D3's dispersion, relaxed 32 placings, and has a work of separation of 2.64 J/m² for this one", "TmIn₃ ends, before relaxing and in one cell of its face, in TmIn₃, TmIn₃ at 2.6 Å", "Rh₂P ends, before relaxing and in one cell of its face, in Rh, P at 0.8 Å, Rh at 1.6 Å", "the potential has no spin, and was given Y in place of Tm"], "other_endings": [], "bonding": "shortest distance across 2.63 Å (Rh–In, the film's atom first); contacts within 1.17 times their covalent radii and 0.7 Å of both atoms' shortest: Rh–In 13.9 per nm² at 2.63–2.83 Å, Rh–Tm 5.6 per nm² at 2.91–2.92 Å, P–Tm 2.8 per nm² at 3.05 Å", "structure": {"cell_A": [[6.441, 0.0, 0.0], [-3.22, 5.578, 0.0], [0.0, 0.0, 38.4]], "symbols": "Tm In In In Tm In In In Tm In In In Tm In In In Tm In In In Rh P Rh Rh P Rh Rh P Rh Rh P Rh Rh P Rh Rh P Rh Rh P Rh Rh P Rh Rh P Rh Rh P Rh Rh P Rh Rh P Rh", "substrate_atoms": 20, "positions_from_the_learned_potential_A": [[-0.0, 3.72, 6.96], [4.82, 0.94, 6.75], [3.22, 3.69, 6.75], [1.62, 0.94, 6.74], [3.22, 5.58, 9.59], [1.63, 2.78, 9.51], [3.22, 0.03, 9.5], [4.81, 2.78, 9.51], [3.22, 1.86, 12.19], [-1.61, 4.65, 12.19], [0.0, 1.86, 12.19], [1.61, 4.65, 12.19], [0.02, 3.73, 14.8], [4.85, 0.9, 14.85], [3.2, 3.75, 14.86], [1.65, 0.96, 14.89], [-3.2, 5.56, 17.56], [1.51, 2.84, 17.69], [3.21, 0.01, 17.69], [4.77, 2.74, 17.23], [-0.53, 4.72, 31.66], [3.77, 1.01, 30.82], [1.62, 1.0, 29.95], [3.77, 1.0, 28.31], [1.62, 1.0, 27.45], [-0.53, 4.72, 26.6], [1.63, 1.01, 24.95], [-0.54, 4.72, 24.09], [3.77, 1.0, 23.22], [-0.59, 4.72, 21.58], [3.77, 1.0, 20.81], [1.66, 1.05, 19.8], [-0.53, 1.0, 31.66], [0.55, 2.86, 30.82], [-1.6, 2.86, 29.95], [0.55, 2.86, 28.31], [-1.6, 2.86, 27.45], [-0.53, 1.0, 26.6], [-1.6, 2.85, 24.95], [-0.52, 0.99, 24.1], [0.54, 2.86, 23.22], [-0.49, 0.94, 21.57], [0.54, 2.85, 20.81], [-1.57, 2.8, 19.85], [2.69, 2.86, 31.66], [-2.67, 4.72, 30.82], [1.62, 4.72, 29.95], [-2.68, 4.72, 28.31], [1.62, 4.72, 27.45], [2.69, 2.86, 26.6], [1.6, 4.72, 24.95], [2.7, 2.87, 24.09], [-2.68, 4.72, 23.27], [2.72, 2.91, 21.59], [-2.67, 4.71, 20.54], [1.55, 4.71, 19.83]], "relaxed_positions_A": [[-0.0, 3.72, 6.96], [4.82, 0.94, 6.75], [3.22, 3.69, 6.75], [1.62, 0.94, 6.74], [3.22, 5.58, 9.59], [1.63, 2.78, 9.51], [3.22, 0.03, 9.5], [4.81, 2.78, 9.51], [3.22, 1.86, 12.19], [-1.61, 4.65, 12.19], [0.0, 1.86, 12.19], [1.61, 4.65, 12.19], [0.04, 3.73, 14.78], [4.86, 0.9, 14.82], [3.21, 3.72, 14.86], [1.64, 0.93, 14.86], [-3.17, 5.54, 17.54], [1.49, 2.84, 17.64], [3.24, 0.07, 17.64], [4.85, 2.76, 17.19], [-0.53, 4.72, 31.68], [3.77, 1.0, 30.84], [1.62, 1.0, 29.97], [3.76, 1.0, 28.33], [1.62, 1.0, 27.48], [-0.53, 4.71, 26.62], [1.63, 1.01, 24.95], [-0.54, 4.71, 24.08], [3.77, 1.0, 23.2], [-0.61, 4.72, 21.53], [3.76, 1.0, 20.81], [1.65, 1.05, 19.73], [-0.53, 1.0, 31.68], [0.54, 2.86, 30.84], [-1.6, 2.86, 29.97], [0.54, 2.85, 28.33], [-1.6, 2.86, 27.48], [-0.53, 1.0, 26.62], [-1.6, 2.84, 24.95], [-0.52, 0.99, 24.09], [0.54, 2.85, 23.21], [-0.48, 0.92, 21.52], [0.54, 2.86, 20.78], [-1.57, 2.78, 19.81], [2.69, 2.86, 31.68], [-2.68, 4.72, 30.84], [1.62, 4.72, 29.97], [-2.68, 4.71, 28.33], [1.62, 4.72, 27.48], [2.69, 2.85, 26.62], [1.59, 4.72, 24.95], [2.69, 2.86, 24.09], [-2.68, 4.71, 23.28], [2.72, 2.93, 21.53], [-2.67, 4.71, 20.43], [1.56, 4.73, 19.75]], "largest_force_eV_per_A": 0.02}, "run_times": ["structure search with the learned potential PET-MAD and D3 (56 atoms): 132 s on 16 vCPUs (AMD EPYC).", "r²SCAN+rVV10 relaxation of a slab in our DFT code, 3 runs (20 to 56 atoms): 33 to 121 s each on 16 vCPUs (AMD EPYC, Intel Xeon).", "r²SCAN+rVV10 single point of a slab in our DFT code, 3 runs (20 to 56 atoms): 25 to 113 s each on 16 vCPUs (AMD EPYC)."]}